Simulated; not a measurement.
{"formula": "RbH", "space_group": "Fm-3m", "property": "point defect", "of": {"defect": "Rb vacancy"}, "method": {"name": "HSE06 supercell at one k-point, with the atoms held where r²SCAN+rVV10 left them after a search in PBEsol, and corrected for its size", "program": "VASP 6.6.1, with our DFT code for the band gap and the permittivities, and pydefect 0.10.1 for the correction"}, "notes": ["Charges from +3 to −1 were calculated, in a supercell of 54 atoms whose images lie 12.6 Å apart. There, at one mean-value k-point, away from Γ, VASP relaxed 13 defect structures with PBEsol, and then, with r²SCAN+rVV10, the best at each charge that the defect held. A relaxation stops, often at its first step in the second functional, once it is predicted to gain under 4 meV more in the first or 8 meV in the second, and that gain is counted. One that runs out of steps may have up to 50 meV left. The size correction (after Kumagai and Oba) uses a static permittivity of 7.2.", "Only the nearest neighbours are listed, so longer bonds may be left out.", "The remaining notes are on the crystal's structure and ground state.", "The gap in r²SCAN+rVV10 is typically 20 to 30% too narrow, by our tests."], "caution": "Some of these results are doubtful; see the notes after them.", "structure": {"cell": {"a": 5.948}, "sites": [["Rb", "4a", 0, 0, 0], ["H", "4b", 0.5, 0.5, 0.5]], "relaxed_in": "r²SCAN+rVV10", "starting_structure": "a measured one, of the deuterated compound, from the Crystallography Open Database"}, "values": {"host_band_gap_eV": 3.9, "stable_charges": [1, -1], "transition_levels": [{"charges": "+1/-1", "above_valence_band_eV": 2.06, "below_conduction_band_eV": 1.85}]}, "ground_state": {"method": "r²SCAN+rVV10", "program": "our DFT code", "energy_above_hull_meV_per_atom": 0, "magnetic_order": "none"}, "notes_on_the_results": {"notes": ["VASP then ran HSE06 on four of the defect's structures and on the perfect cell, with the atoms held. Those are the states that were stable in r²SCAN or might become so, and the hybrid hasn't tested any other charge. The valence-band top is the perfect cell's highest level, moved by r²SCAN's step from its k-point to the true top, and the gap of 3.9 eV is HSE06's by our DFT code.", "As the Fermi level rises through the gap, the defect's charge goes from +1 to −1. (+1/−1) lies 2.06 eV above the valence-band top and 1.85 eV below the conduction-band bottom. It takes more than one electron at once (negative U), and there the charge 0 lies 0.57 eV higher.", "Counting from the valence-band top, the study from r²SCAN+rVV10's energies, in the same gap, has (+1/−1) at 1.92 eV.", "At a charge of −1, its 6 nearest H (at first 2.97 Å away) move about 0.25 Å outwards. At a charge of +1, one H atom nearby moves 2.2 Å towards the site, and then has 1 H at 0.76 Å, while one other H atom moves 2.2 Å towards the site.", "HSE06 often makes so wide a gap too narrow, by a few tenths of an eV or, in the widest, by over 2 eV, so levels may lie further from one edge or both than is given, and one just inside the true gap may be missed.", "The remaining notes are on the crystal's structure and ground state.", "Learned potentials relaxed some other structures of this formula and put them higher, and DFT didn't calculate them, so one may still be lower."], "on_the_method": {"known_error": "This sort of defect wasn't checked systematically, but donors' levels deeper than 0.1 eV were 0.3 eV from measured ones on average, and anion vacancies' 0.5 eV."}}, "run_times": {"this_property": ["Our DFT code, r²SCAN single point, 2 runs (2 atoms): 3 s (6×6×6 k-mesh) and 4 s (9×9×9 k-mesh) on 4 vCPUs (AMD EPYC).", "Our DFT code, r²SCAN single point with band energies, 2 runs (2 atoms, 6×6×6 k-mesh): 4 s (bands at 47 k-points) and 4 s (bands at 3 k-points) on 4 vCPUs.", "Our DFT code, HSE06 single point with band energies (2 atoms, 5×5×5 k-mesh, bands at 1 k-point): 5 s on 16 vCPUs (AMD EPYC).", "Our DFT code, r²SCAN single point with band energies (2 atoms, 7×7×7 k-mesh, bands at 4 k-points): 4 s on 4 vCPUs (AMD EPYC).", "Our DFT code, r²SCAN DFPT Γ-point phonons, permittivity and Born charges with their ground state (2 atoms, 6×6×6 k-mesh, further k-points of its own for the field's response): 8 s on 4 vCPUs (AMD EPYC).", "pydefect, finite-size charge corrections, 25 runs: 2 to 3 s each on 4 vCPUs (AMD EPYC), summing to 63 s.", "Its runs, timed or not, include those on the perfect crystal, and the semilocal search for the defect's structures."]}}